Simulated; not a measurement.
{"formula": "MgCu5In2", "space_group": "P4/mmm", "property": "plasma frequency and Fermi velocity", "method": {"name": "r²SCAN", "program": "The DFT code and BoltzTraP2 26.3.1", "known_error": "In our tests on 28 metals, its plasma frequencies missed the measured ones by 13% in the median and were mostly too high, most of all in the magnets Fe and FeSn, at 1.7 and 2.6 times the measured."}, "notes": ["BoltzTraP2 interpolated the bands from 168 irreducible k-points. The sums over the Fermi surface are at 300 K, without spin–orbit coupling. The plasma frequency is Drude's, unscreened. All electrons are taken to have one mean free path λ, which isn't calculated. Correlations that make electrons heavier are left out."], "structure": {"cell": {"a": 4.368, "c": 6.178}, "sites": [["Mg", "1a", 0, 0, 0], ["Cu", "1d", 0.5, 0.5, 0.5], ["Cu", "4i", 0, 0.5, 0.2653], ["In", "1b", 0, 0, 0.5], ["In", "1c", 0.5, 0.5, 0]], "relaxed_in": "r²SCAN", "starting_structure": "a calculated one from the Open Quantum Materials Database"}, "values": {"plasma_frequency_eV": 7.94, "rms_fermi_velocity_1e5_m_per_s": 12.3, "resistivity_times_mean_free_path_1e-16_ohm_m2": 9.76, "lowest_plasma_frequency_eV": 7.52, "highest_plasma_frequency_eV": 8.14, "resistivity_times_mean_free_path_along_best_axis_1e-16_ohm_m2": 9.31, "resistivity_times_mean_free_path_along_worst_axis_1e-16_ohm_m2": 10.8}, "ground_state": {"method": "r²SCAN", "program": "dft", "energy_above_hull_meV_per_atom": 80, "magnetic_order": "none"}, "notes_on_the_results": {"notes": ["The plasma frequency is 8.14 eV in the ab plane and 7.52 along c, with a root mean square of 7.94. On their own k-mesh, these sums have 0.24 states per eV and atom at the Fermi level.", "The resistivity times λ is 9.31 × 10⁻¹⁶ Ω m² in the ab plane and 10.8 along c, with a harmonic mean of 9.76."]}, "run_times": {"this_property": ["r²SCAN single point with band energies, 2 runs (8 atoms, 392 k-points): 15 s (bands at 75 k-points) and 22 s (bands at 168 k-points) on 4 vCPUs (AMD EPYC).", "r²SCAN single point with band energies (8 atoms, 392 k-points, bands at 320 k-points): 14 s on 16 vCPUs (AMD EPYC).", "BoltzTraP2, band interpolation and Boltzmann transport, 2 runs (8 atoms, 4 bands): 8 s (75 irreducible k-points) and 8 s (168 irreducible k-points) on 4 vCPUs (AMD EPYC).", "Together these used 7.3 vCPU-minutes."]}}